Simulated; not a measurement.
{"formula": "SrGa2P2", "space_group": "R-3m", "property": "electric field gradients and quadrupole couplings", "method": {"name": "r²SCAN", "program": "dft", "known_error": "In our tests on 74 crystals, 83 quadrupole couplings of various elements lay typically 10% from the measured ones, and within 25% four times in five, though small ones can be far off."}, "notes": ["The gradients are for atoms at rest. Vzz is the tensor's principal value of largest size. A coupling is the size of eQVzz/h, for the isotope's tabulated quadrupole moment Q (Stone, IAEA, INDC(NDS)-0833, 2021)."], "caution": "The crystal's structure or ground state is in some doubt; see the notes after the results.", "structure": {"cell": {"a": 3.919, "c": 25.236}, "sites": [["Sr", "3a", 0, 0, 0], ["Ga", "6c", 0, 0, 0.4518], ["P", "6c", 0, 0, 0.2523]], "relaxed_in": "r²SCAN", "starting_structure": "a calculated one, made by putting other elements into a structure from the Materials Project or the Crystallography Open Database and relaxing it with the learned potential PET-OMat"}, "values": {"sites": {"Sr": {"Vzz_1e21_V_per_m2": -0.83, "asymmetry": 0.0, "isotope": "87Sr", "quadrupole_coupling_size_MHz": 6.1, "highest_NQR_line_MHz": 1.02}, "Ga": {"Vzz_1e21_V_per_m2": -6.54, "asymmetry": 0.0, "Vzz_axis": "along c (towards a neighbouring Ga)", "isotope": "69Ga", "quadrupole_coupling_size_MHz": 27.1, "highest_NQR_line_MHz": 13.5}, "P": {"Vzz_1e21_V_per_m2": -4.0, "asymmetry": 0.0}}}, "ground_state": {"method": "r²SCAN", "program": "dft", "energy_above_hull_meV_per_atom": 12, "magnetic_order": "none"}, "notes_on_the_results": {"notes": ["By Löwdin's projections, Ga's p orbital along the axis of Vzz holds 0.76 electrons, and the two across it 0.56 each on average. These counts move charge from anions to cations, so they compare only between sites with like neighbours, and to about 0.03 electron. In our tests such counts followed large changes of a gradient, but not always those of about 10%.", "The remaining notes are on the crystal's structure and ground state.", "The crystal lies 12 meV per atom above another structure of this formula, one built by analogy with a form of SrGa₂As₂, in space group P2/m.", "In r²SCAN, a gap as narrow as this crystal's is often half the real one, or less."]}, "run_times": {"this_property": ["r²SCAN single point with electric field gradients (5 atoms, 432 k-points): 5 s on 4 vCPUs (AMD EPYC).", "r²SCAN single point (5 atoms, 432 k-points): 8 s on 4 vCPUs (AMD EPYC).", "Together these used 52 vCPU-seconds."]}}